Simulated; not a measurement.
{"formula": "Sc2O3", "space_group": "Ia-3", "property": "a dopant's or impurity's charge states, levels and formation energy", "of": {"defect": "F on O's site"}, "series": ["Guests on O's site in Sc2O3 (Ia-3)", "F on O's site in different crystals"], "results": {"r²SCAN": {"method": {"name": "r²SCAN supercell at one k-point, searched from several starting structures in PBEsol, with more supplied afterwards, corrected for its size, and set against HSE06's band edges, with the energies of the states that are stable or nearly so from a larger supercell of 160 atoms", "program": "VASP 6.6.1 for the supercells and the alignment of the band edges, and our DFT code for the host's permittivities, gap in HSE06 and competing phases, with our own scripts for the search, the relaxations and the size correction", "known_error": "As it's run here, 16 levels of single donors were 0.12 eV from measured ones on average, or 39% of their mean depth. It gave no value for 4 more, which may be the harder ones. The tests of the method as it's run here weren't blind: the calculation, and our rules for which values count, were refined after results on those cases had been seen, though nothing was fitted to them. With earlier builds and no larger supercell, a blind test missed our pass mark on 20 donors, whose depths were 0.15 eV from measured ones on average (75% of the mean depth). Formation energies were checked only for 8 interstitial 3d metals in Si, and were 0.43 eV (16%) from measured ones on average, and mostly too low.", "formation_energies": "They are VASP's, all lowered by 0.08 eV, which is our DFT code's difference from it on single points at a charge of +1, each with its own elements. That is because VASP's PAW files here are lighter."}, "values": {"host_band_gap_in_HSE06_eV": 5.69, "stable_charges": [1], "further_charges_may_be_stable": true, "transition_levels": [], "formation_energy_with_fermi_level_at_valence_band_top_eV": {"+1": -4.42}, "formation_energy_with_fermi_level_in_mid_gap_eV": -1.57, "growth_for_these_energies": {"favours_the_defect": "most", "chemical_potentials_from_elements_at_0_K_eV": {"F": -5.81, "O": -6.43}, "in_equilibrium_with": ["solid Sc₂O from OQMD", "solid ScOF from the Materials Project"]}}, "bader_charges": {"method": "Bader's partition of r²SCAN's density in our DFT code, on VASP's structures and spins, in units of e. They are usually much smaller than formal charges.", "by_the_cell's_charge": {"+1": {"guest": -0.84, "atom_that_it_replaces": -1.4, "nearest_neighbours": [{"element": "Sc", "count": 4, "mean_charge": 2.1, "in_the_perfect_crystal": 2.1}]}, "−1": {"guest": -0.84, "atom_that_it_replaces": -1.4, "nearest_neighbours": [{"element": "Sc", "count": 4, "mean_charge": 1.96, "in_the_perfect_crystal": 2.1}]}}}, "second_code": {"method": "Our DFT code repeated the stable states in r²SCAN as single points on VASP's structures and spins, with its own PAW files and its own energies of the elements. It then searched each for a lower electronic state, with the spin free and the atoms held. The structures, the band edges, any change in a larger supercell and any hydrogen-like estimate are taken from the first calculation, so those aren't checked.", "formation_energy_from_the_elements_in_mid_gap": {"VASP_eV": -0.86, "dft_eV": -0.95, "difference_as_percent": -9.7}, "search_by_charge": {"+1": "It found no state more than 0.05 eV lower.", "−1": "It found no state more than 0.05 eV lower."}}}, "HSE06": {"method": {"name": "HSE06 supercell at one k-point, with the atoms relaxed from where r²SCAN left them after a search in PBEsol, and from the structures that were supplied afterwards, and corrected for its size, with r²SCAN's changes of energy in a larger supercell of 160 atoms", "program": "Our DFT code, after the semilocal runs in VASP 6.6.1, with our own scripts for the search, the relaxations and the size correction", "known_error": "As it's run here, 19 levels of single donors were 0.10 eV from measured ones on average, or 32% of their mean depth. It gave no value for 1 more, which may be the harder ones. The tests of the method as it's run here weren't blind: the calculation, and our rules for which values count, were refined after results on those cases had been seen, though nothing was fitted to them. With an earlier build of VASP, no larger supercell and the atoms held, a blind test missed our pass mark on 20 donors, whose depths were 0.13 eV from measured ones on average (59% of the mean depth)."}, "values": {"host_band_gap_eV": 5.71, "stable_charges": null, "transition_levels": [{"charges": "+1/-1", "above_valence_band_eV": null, "below_conduction_band_eV": null}]}}, "DD-RSH-CAM": {"method": {"name": "DD-RSH-CAM supercell at one k-point, with the atoms relaxed from where r²SCAN left them after a search in PBEsol, and from the structures that were supplied afterwards, and corrected for its size, with r²SCAN's changes of energy in a larger supercell of 160 atoms", "program": "Our DFT code, after the semilocal runs in VASP 6.6.1, with our own scripts for the search, the relaxations and the size correction", "known_error": "As it's run here, 20 levels of single donors were 0.15 eV from measured ones on average, or 50% of their mean depth, and mostly too deep. The tests of the method as it's run here weren't blind: the calculation, and our rules for which values count, were refined after results on those cases had been seen, though nothing was fitted to them. With an earlier build of VASP, no larger supercell and the atoms held, a blind test missed our pass mark on 17 donors, whose depths were 0.19 eV from measured ones on average (79% of the mean depth)."}, "values": {"host_band_gap_eV": 7.28, "stable_charges": null, "transition_levels": [{"charges": "+1/-1", "above_valence_band_eV": null, "below_conduction_band_eV": null}]}}}, "formation_energy_from_the_elements_in_mid_gap": {"about": "The guest comes from its element at 0 K, and any atom that it replaces returns to its own, so no compound limits their chemical potentials. The Fermi level is in the middle of HSE06's gap, and each method has its own lowest charge there. The elements have r²SCAN's structures and magnetic orders in each method, but for weak moments and moves worth under 0.05 eV, and any change that r²SCAN found in a larger supercell is added in each. Unless it's noted otherwise, the r²SCAN and rev-vdW-DF2 values are VASP's, shifted by our DFT code's difference from it on single points in r²SCAN. The HSE06 value comes from the same code and supercells as its levels, with no dispersion forces. The rev-vdW-DF2 value comes from single points in VASP on r²SCAN's structures and spins, at each charge within 0.5 eV of the lowest in r²SCAN. HSE06's and rev-vdW-DF2's formation energies haven't been checked against measurements.", "r²SCAN": {"program": "VASP, shifted towards our DFT code", "charge": 1, "energy_eV": -0.95}, "HSE06": {"program": "our DFT code", "charge": 1, "energy_eV": -1.06, "by_charge_with_fermi_level_at_valence_band_top_eV": {"+1": -3.91}}, "rev-vdW-DF2": {"program": "VASP, shifted towards our DFT code", "charge": 1}}, "explaining_quantities": {"about": "These are for the first supercell, and the charges that came out stable, except those whose energy is only an estimate. Each functional relaxes from the last one's structure, and stops once it's predicted to gain under 8 meV more (16 in r²SCAN, after its first step), so distances may be a few hundredths of an Å off its own minimum, or still the last one's. One k-point can split bonds that should be equal, by as much as 6% for a soft centre in a narrow gap, and so a splitting of that size doesn't show a real distortion. A guest's move off its site may be false too. Orbitals are Kohn–Sham ones at the supercell's one k-point, which misses the band edges, and count from that functional's own valence-band top with no correction for the cell's charge, so they aren't transition levels. The nearest atoms needn't all be bonded.", "host_band_edges_on_r²SCAN's_structure_with_the_mean_potentials_aligned": {"r²SCAN": {"valence_band_top_eV": 0.0, "conduction_band_bottom_eV": 4.45}, "HSE06": {"valence_band_top_eV": -0.68, "conduction_band_bottom_eV": 5.02}}, "host_static_permittivity_in_r²SCAN_principal_values": [15.6, 15.6, 15.6], "r²SCAN": {"moments_and_shares": "within VASP's atomic spheres", "nearest_atoms_of_the_replaced_atom_Å": {"Sc": [2.08, 2.12, 2.12, 2.16]}, "by_charge": {"+1": {"no_atom_moved_in_this_functional": true, "nearest_atoms_Å": {"Sc": [2.18, 2.25, 2.25, 2.31], "O": [2.69, 2.7, 2.71]}, "guest_off_its_site_Å": 0.06, "largest_move_of_a_host_atom_Å": 0.13, "the_cell's_moment_μB": 0, "highest_filled_orbital": {"eV": -0.1, "percent_on_the_guest": 0}, "lowest_empty_orbital": {"eV": 4.63, "percent_on_the_guest": 0}}, "-1": {"is_settled": false, "nearest_atoms_Å": {"Sc": [2.14, 2.18, 2.26, 2.6], "O": [2.66]}, "guest_off_its_site_Å": 0.12, "largest_move_of_a_host_atom_Å": 0.38, "the_cell's_moment_μB": 0, "highest_filled_orbital": {"eV": 3.91, "percent_on_the_guest": 0}, "lowest_empty_orbital": {"eV": 4.65, "percent_on_the_guest": 0}}}}, "HSE06": {"moments_and_shares": "Hirshfeld's and Voronoi's, in our DFT code", "nearest_atoms_of_the_replaced_atom_Å": {"Sc": [2.08, 2.12, 2.12, 2.15]}, "by_charge": {"+1": {"is_settled": false, "nearest_atoms_Å": {"Sc": [2.18, 2.24, 2.25, 2.31], "O": [2.68, 2.69, 2.71]}, "guest_off_its_site_Å": 0.06, "largest_move_of_a_host_atom_Å": 0.13, "the_cell's_moment_μB": 0, "highest_filled_orbital": {"eV": -0.1, "percent_on_the_guest": 0}, "lowest_empty_orbital": {"eV": 5.91, "percent_on_the_guest": 1}}, "-1": {"is_settled": false, "nearest_atoms_Å": {"Sc": [2.14, 2.17, 2.26, 2.66], "O": [2.65]}, "guest_off_its_site_Å": 0.16, "largest_move_of_a_host_atom_Å": 0.4, "the_cell's_moment_μB": 0, "highest_filled_orbital": {"eV": 4.41, "percent_on_the_guest": 0}, "lowest_empty_orbital": {"eV": 5.93, "percent_on_the_guest": 0}}}}, "DD-RSH-CAM": {"moments_and_shares": "Hirshfeld's and Voronoi's, in our DFT code", "nearest_atoms_of_the_replaced_atom_Å": {"Sc": [2.08, 2.12, 2.12, 2.15]}, "by_charge": {"+1": {"is_settled": false, "nearest_atoms_Å": {"Sc": [2.18, 2.24, 2.25, 2.3], "O": [2.67, 2.69, 2.7]}, "guest_off_its_site_Å": 0.06, "largest_move_of_a_host_atom_Å": 0.13, "the_cell's_moment_μB": 0, "highest_filled_orbital": {"eV": -0.1, "percent_on_the_guest": 0}, "lowest_empty_orbital": {"eV": 7.47, "percent_on_the_guest": 1}}, "-1": {"is_settled": false, "nearest_atoms_Å": {"Sc": [2.13, 2.15, 2.24], "O": [2.63]}, "guest_off_its_site_Å": 0.2, "largest_move_of_a_host_atom_Å": 0.41, "the_cell's_moment_μB": 0, "highest_filled_orbital": {"eV": 4.97, "percent_on_the_guest": 0}, "lowest_empty_orbital": {"eV": 7.47, "percent_on_the_guest": 0}}}}}, "structure": {"host": {"relaxed_in": "r²SCAN", "relaxed_by": "our DFT code", "cell": {"a": 9.834}, "sites": [["Sc", "8a", 0, 0, 0], ["Sc", "24d", 0.2859, 0, 0.25], ["O", "48e", 0.0955, 0.1415, 0.6312]], "starting_structure": "a measured one from the Crystallography Open Database"}, "defect_in_r²SCAN": {"supercell_vectors_Å": [[0.0, 0.0, -9.834], [0.0, 9.834, 0.0], [9.834, 0.0, 0.0]], "the_16_nearest_atoms_from_the_guest_by_charge_Å": {"+1": [["Sc", -0.96, 1.09, 1.62], ["Sc", -0.94, -1.53, -1.36], ["Sc", 1.65, 0.7, -1.36], ["Sc", 1.26, -1.49, 1.24], ["O", 0.49, -0.14, 2.64], ["O", 0.4, -0.5, -2.62], ["O", 2.67, -0.48, 0.1], ["O", 0.5, -2.68, -0.32], ["O", -1.81, 2.06, 0.03], ["O", 0.5, 2.19, -2.2], ["O", -2.29, -0.17, -2.2], ["O", -2.19, -0.48, 2.25], ["O", -2.19, -2.36, 0.11], ["O", 0.38, 2.56, 2.26], ["O", 2.63, 2.2, -0.34], ["Sc", -0.9, 1.02, -3.37]], "-1, not settled": [["Sc", -0.89, 1.14, 1.58], ["Sc", -0.83, -1.46, -1.39], ["Sc", 1.34, -1.4, 1.16], ["Sc", 1.87, 0.88, -1.58], ["O", 0.57, -0.08, 2.6], ["O", 0.58, -2.64, -0.36], ["O", 0.51, -0.44, -2.67], ["O", -1.76, 2.12, 0.01], ["O", 2.77, -0.42, 0.04], ["O", -2.12, -0.43, 2.23], ["O", 0.44, 2.22, -2.13], ["O", -2.09, -2.31, 0.07], ["O", -2.2, -0.12, -2.23], ["O", 0.45, 2.61, 2.23], ["O", 2.69, 2.26, -0.3], ["O", 0.13, -2.77, 2.32]]}}}, "notes": {"on all the methods": ["Charges from +1 to −1 were calculated, in a supercell of 80 atoms whose images lie 9.8 Å apart. There, at one mean-value k-point, away from Γ, VASP relaxed 32 defect structures with PBEsol, and then, with r²SCAN, the best at each charge that the defect held. A relaxation stops, often at its first step in the second functional, once it is predicted to gain under 4 meV more in the first or 8 meV in the second (16 after its first step), and that gain is counted. One that runs out of steps may have up to 50 meV left. The size correction (after Kumagai and Oba) uses a static permittivity of 15.6. Of the structures in PBEsol, 16 began from random distortions, at charges of +1 and −1, and seven of these came to no usable end. Where PBEsol left other forms near the best there, the lowest few were relaxed in r²SCAN too. That stage, with its finds carried to nearby charges, lowered the first supercell's own state by 0.07 eV at −1. After all that, one more structure was supplied, since other runs of ours suggested a lower state or a further stable charge. At −1 there was one from a separate search of ours for the same defect, in r²SCAN and HSE06, whose moves of the atoms were copied from a wider supercell. That one was relaxed in r²SCAN in the first supercell and, if it was sound there, in the larger one, which decides. That lowered r²SCAN's own state by 0.20 eV at −1. No such find was supplied at other charges, whose changes in the larger supercell stay as they were.", "Only the nearest neighbours are listed, so longer bonds may be left out.", "Every value leaves out spin–orbit coupling, which in r²SCAN hardly changes the host's gap.", "The host was relaxed with its symmetry kept. On a coarser k-mesh that both codes took, VASP's gap with the supercell's PAW files differs from our DFT code's in HSE06 by −0.010 eV (−0.2%), and in DD-RSH-CAM by +0.015 eV (+0.2%).", "DD-RSH-CAM's share of exact exchange comes from the electronic permittivity in r²SCAN, and wasn't made self-consistent. Fitted to the screening in the random-phase approximation on r²SCAN's bands, its inverse range is 1.45 Å⁻¹.", "The search can still miss a lower structure. In 91 settled defects of a random sample, twelve further random starting structures at each charge that they held lowered the least energy at some Fermi level by over 0.1 eV in 11, in r²SCAN's first supercell. The median of those falls was 0.4 eV (17% of the gap), and the largest 1.9 eV. Counting unstable charges too, 27 of 424 states fell by over 0.1 eV. This record's values include no such further random structures.", "At a charge of −1, the stage with random starts replaced the search's earlier state, for a gain of under 0.5 eV. That earlier state didn't go on to any larger supercell or hybrid, where it could be the lower. ", "To scale any error here, 0.1 eV is 1.8% of this crystal's gap in HSE06. The tests and other runs of ours that the methods' notes cite mostly used earlier builds of the programs."], "on r²SCAN": ["Aligned by the mean electrostatic potential, HSE06's valence-band top lies 0.68 eV below r²SCAN's, and its conduction-band bottom 0.57 eV above r²SCAN's, whose gap is 4.45 eV with the supercell's settings. Unless it is said below, a deep level stays put while those edges move, so its depth changes by that edge's shift.", "With r²SCAN, VASP also relaxed the states that are stable or nearly so in a larger supercell, of 160 atoms whose images lie 13.9 Å apart, and corrected them likewise. That changed their energies by +0.01 eV at +1, −0.03 eV at 0 with the electron trapped and +0.08 eV at −1. The results include those changes, while the structures and the relaxation that follows a capture are the first cell's. Any other charge takes the change of the nearest one that was repeated without a trapped carrier. Counting from the valence-band top, the first cell alone gave (+1/−1) at 5.13 eV. Not all of that is settled.", "At a charge of +1, it has 4 Sc at 2.18 to 2.31 Å, where O had 4 Sc at 2.08 to 2.16 Å. At a charge of −1, it has 4 Sc at 2.14 to 2.60 Å, where O had 4 Sc at 2.08 to 2.16 Å.", "The following capture's numbers are only for information, and aren't settled, since the energy of one of its two charges isn't. At a charge of 0 the defect can capture a hole from the valence-band top, which frees 5.22 eV. The atoms then move, by 1.6 amu^½ Å in mass-weighted distance, and give 0.92 eV to phonons, so the emission peaks at 4.30 eV. Of that relaxation, 0.29 eV is the correction for the cell's size, mostly for the ions' polarisation beyond it. The motion and its forces are only those within the cell. By the forces that set off that motion, the phonons' mean energy is 63 meV, and so the Huang–Rhys factor is 15. That makes the band 0.57 eV wide at half its height in the cold, and 0.62 eV at 300 K. The two states' parabolas cross 5.0 eV up, which is the classical barrier to capture without light. Any error in HSE06's gap passes into these energies. This capture is at the level (+1/0), 5.22 eV above the valence-band top and 0.47 eV below the conduction-band bottom. That isn't among the levels above, since the state at a charge of 0 misses being stable by 0.06 eV where it comes nearest. In that state the electron traps itself. 48% of its orbital is on one Sc, with 28% in all on three more Sc nearby. The first Sc's 5 bonds to O, of 2.01 to 2.11 Å, lengthen by between 0.00 and 0.11 Å, and its bond to F, of 2.25 Å, lengthens by 0.06 Å.", "At a charge of −1, but for the move of the conduction-band bottom to HSE06's, electrons are bound hardly more deeply than in the perfect crystal, if at all, and may lie on the host. So that charge isn't counted. Whether a charge more negative than +1 is stable isn't known, since that turns on an energy that this method can't give.", "These numbers aren't settled, and are only for information. With the Fermi level at the valence-band top, the formation energy came out at 0.80 eV at a charge of 0 and 5.90 eV at −1. Counted from the valence-band top, the runs put the level (+1/−1) at 5.16 eV.", "F₂ and O₂ are taken as no richer than at 1000 K and 1 bar, and all else is at 0 K. With the Fermi level less than 4.42 eV above the valence-band top its energy is below zero, so it would form until it had pushed the Fermi level back.", "HSE06 often makes so wide a gap too narrow, by a few tenths of an eV or, in the widest, by over 2 eV, so levels may lie further from one edge or both than is given, and one just inside the true gap may be missed. The edges' error also passes into the formation energies of charged states, and of those with a shallow or localised carrier.", "The chemical potentials rest on energies at 0 K in r²SCAN, by our DFT code, of the elements, the host and any competing phases, each relaxed within its symmetry and searched for lower magnetic states in small cells. Those phases were picked from lists of known and predicted crystals by earlier calculations and learned potentials' estimates, so one may have been missed. Unmeasured cells that seem to be only the host with a little of the guest weren't counted.", "The potentials depend on a compound of which our lists have no measured structure. If it isn't really so stable, the defect would usually cost less.", "Between the charges +1 and −1 this F's Bader charge changes by only 0.01 e, so the carriers that make that difference probably lie mostly on the host's atoms."], "on HSE06": ["Our DFT code then relaxed the perfect cell and four of the defect's structures in HSE06, on the same lattice. The perfect cell's atoms moved by up to 0.01 Å, which gained 0.01 eV, and the defect's structures were given the same moves beforehand. The valence-band top and the gap of 5.71 eV are HSE06's by our DFT code for the crystal's own cell, whose atoms were relaxed likewise, but on a k-mesh and with its symmetry kept. That widened the gap by 0.02 eV.", "The study in r²SCAN has these doubts. At a charge of −1, but for the move of the conduction-band bottom to HSE06's, electrons are bound hardly more deeply than in the perfect crystal, if at all, and may lie on the host. So that charge isn't counted. Whether a charge more negative than +1 is stable isn't known, since that turns on an energy that this method can't give. The hybrid started only from what was supplied, and from that study's structures, so a level beside a charge of −1 isn't settled here either.", "At each structure's end our DFT code searched for a lower electronic state, with the net spin free. The atoms were held in that search, so it can miss a state that is lower only once they have moved. For the states that count it found none more than 0.03 eV lower.", "Last, this hybrid relaxed the defect straight from each supplied structure. At −1 that gave the state that counts, whose gain on relaxing is from there.", "With r²SCAN, VASP also relaxed the states that are stable or nearly so in a larger supercell, of 160 atoms whose images lie 13.9 Å apart, and corrected them likewise. That changed their energies by +0.01 eV at +1, −0.03 eV at 0 and +0.08 eV at −1. HSE06 wasn't run in that cell, and its energies at those charges are given the same changes. Any other charge takes the change of the nearest one that was repeated without a trapped carrier. Where its own electron is spread and not trapped, that state takes the change of the one without it.", "As the Fermi level rises through the gap, the defect's charge seems to go from +1 to −1. (+1/−1) isn't settled, and came out 5.32 eV above the valence-band top and 0.39 eV below the conduction-band bottom. It takes more than one electron at once, but there the charge 0 lies 0.06 eV higher, so near that a negative U isn't shown.", "Counting from the valence-band top, the study from r²SCAN's energies, in HSE06's gap of 5.69 eV on r²SCAN's structure, has (+1/−1) at 5.16 eV. Not all of that study's levels are settled.", "At a charge of +1, it has 4 Sc at 2.18 to 2.31 Å, where O had 4 Sc at 2.08 to 2.15 Å. At a charge of −1, it has 3 Sc at 2.14 to 2.26 Å, where O had 4 Sc at 2.08 to 2.15 Å (of which 1 Sc is now 2.66 Å away).", "The defect's own relaxation in HSE06 gained 0.00 eV at +1, 0.04 eV at 0 and 0.12 eV at −1.", "The following capture's numbers are only for information, and aren't settled, since one of its two states isn't counted as stable. At a charge of −1 the defect can capture a hole from the valence-band top, which frees 5.26 eV. The atoms then move, by 4.2 amu^½ Å in mass-weighted distance, and give 0.69 eV to phonons, so the emission peaks at 4.56 eV. Of that relaxation, 0.20 eV is the correction for the cell's size, mostly for the ions' polarisation beyond it. The motion and its forces are only those within the cell. By the forces that set off that motion, the phonons' mean energy is 70 meV, and so the Huang–Rhys factor is 9.9. That makes the band 0.52 eV wide at half its height in the cold, and 0.55 eV at 300 K. The two states' parabolas cross 7.5 eV up, which is the classical barrier to capture without light. Any error in HSE06's gap passes into these energies. This capture is at the level (0/−1), 5.26 eV above the valence-band top and 0.46 eV below the conduction-band bottom. That isn't among the levels above, since the state at a charge of 0 misses being stable by 0.06 eV where it comes nearest. In that state, with one unpaired electron and 71% of the atoms' spin on four Sc, it has 4 Sc at 2.19 to 2.33 Å, where O had 4 Sc at 2.08 to 2.15 Å.", "HSE06 often makes so wide a gap too narrow, by a few tenths of an eV or, in the widest, by over 2 eV, so levels may lie further from one edge or both than is given, and one just inside the true gap may be missed."], "on DD-RSH-CAM": ["Our DFT code then relaxed the perfect cell and four of the defect's structures in DD-RSH-CAM, on the same lattice. The perfect cell's atoms moved by up to 0.01 Å, which gained 0.05 eV, and the defect's structures were given the same moves beforehand. The valence-band top and the gap of 7.28 eV are DD-RSH-CAM's by our DFT code for the crystal's own cell, whose atoms were relaxed likewise, but on a k-mesh and with its symmetry kept. That widened the gap by 0.05 eV. DD-RSH-CAM's share of exact exchange falls from 100% at short range to 24% at long range, which is the inverse of the crystal's electronic permittivity, and is half way between at 0.3 Å.", "The study in r²SCAN has these doubts. At a charge of −1, but for the move of the conduction-band bottom to HSE06's, electrons are bound hardly more deeply than in the perfect crystal, if at all, and may lie on the host. So that charge isn't counted. Whether a charge more negative than +1 is stable isn't known, since that turns on an energy that this method can't give. The hybrid started only from what was supplied, and from that study's structures, so a level beside a charge of −1 isn't settled here either.", "At each structure's end our DFT code searched for a lower electronic state, with the net spin free. The atoms were held in that search, so it can miss a state that is lower only once they have moved. For the states that count it found none more than 0.03 eV lower.", "Last, this hybrid relaxed the defect straight from each supplied structure. At −1 that gave the state that counts, whose gain on relaxing is from there.", "With r²SCAN, VASP also relaxed the states that are stable or nearly so in a larger supercell, of 160 atoms whose images lie 13.9 Å apart, and corrected them likewise. That changed their energies by +0.01 eV at +1, −0.03 eV at 0 and +0.08 eV at −1. DD-RSH-CAM wasn't run in that cell, and its energies at those charges are given the same changes. Any other charge takes the change of the nearest one that was repeated without a trapped carrier. Where its own electron is spread and not trapped, that state takes the change of the one without it.", "As the Fermi level rises through the gap, the defect's charge seems to go from +1 to −1. (+1/−1) isn't settled, and came out 6.29 eV above the valence-band top and 0.98 eV below the conduction-band bottom. It takes more than one electron at once, but there the charge 0 lies 0.08 eV higher, so near that a negative U isn't shown.", "Counting from the valence-band top, the study from r²SCAN's energies, in HSE06's gap of 5.7 eV, has (+1/−1) at 5.16 eV. That puts (+1/−1) 0.53 eV below HSE06's conduction-band bottom. Not all of that study's levels are settled.", "At a charge of +1, it has 4 Sc at 2.18 to 2.30 Å, where O had 4 Sc at 2.08 to 2.15 Å. At a charge of −1, it has 3 Sc at 2.13 to 2.24 Å, where O had 4 Sc at 2.08 to 2.15 Å (of which 1 Sc is now 2.71 Å away).", "The defect's own relaxation in DD-RSH-CAM gained 0.01 eV at +1, 0.06 eV at 0 and 0.12 eV at −1.", "The following capture's numbers are only for information, and aren't settled, since one of its two states isn't counted as stable. At a charge of −1 the defect can capture a hole from the valence-band top, which frees 6.21 eV. The atoms then move, by 4.3 amu^½ Å in mass-weighted distance, and give 0.75 eV to phonons, so the emission peaks at 5.47 eV. Of that relaxation, 0.21 eV is the correction for the cell's size, mostly for the ions' polarisation beyond it. The motion and its forces are only those within the cell. By the forces that set off that motion, the phonons' mean energy is 72 meV, and so the Huang–Rhys factor is 10. That makes the band 0.55 eV wide at half its height in the cold, and 0.58 eV at 300 K. The two states' parabolas cross 10.0 eV up, which is the classical barrier to capture without light. Any error in DD-RSH-CAM's gap passes into these energies. This capture is at the level (0/−1), 6.21 eV above the valence-band top and 1.06 eV below the conduction-band bottom. That isn't among the levels above, since the state at a charge of 0 misses being stable by 0.08 eV where it comes nearest. In that state, with one unpaired electron and 70% of the atoms' spin on four Sc, it has 4 Sc at 2.20 to 2.34 Å and 1 O at 2.67 Å, where O had 4 Sc at 2.08 to 2.15 Å and 1 O at 2.71 Å.", "In our tests on oxides of Zn, Cd or main-group metals, DD-RSH-CAM's gap was usually wider than the measured one, in nine of them by 0.7 eV on average. So this gap may be too wide, and levels may lie nearer one edge or both than is given."]}, "run_times": ["HSE06 single point, with a search for lower states, in our DFT code, 2 runs (80 atoms): 1,130 to 1,272 s each on 8 vCPUs (Intel Xeon).", "HSE06 relaxation, with a search for lower states, in our DFT code, 5 runs (80 atoms): 604 to 2,244 s each on 8 vCPUs (AMD EPYC, Intel Xeon).", "HSE06 band edges of the host in our DFT code (40 atoms): 44 s on 16 vCPUs (AMD EPYC).", "HSE06 relaxation of the host's own cell in our DFT code (40 atoms): 368 s on 8 vCPUs (Intel Xeon).", "HSE06 band edges of the host in our DFT code (40 atoms): 79 s on 8 vCPUs (AMD EPYC).", "DD-RSH-CAM single point, with a search for lower states, in our DFT code, 2 runs (80 atoms): 582 to 946 s each on 8 vCPUs (AMD EPYC, Intel Xeon).", "DD-RSH-CAM relaxation, with a search for lower states, in our DFT code, 5 runs (80 atoms): 538 to 1,862 s each on 8 vCPUs (AMD EPYC, Intel Xeon).", "DD-RSH-CAM band edges of the host in our DFT code, 2 runs (40 atoms): 67 to 193 s each on 16 vCPUs (AMD EPYC, Intel Xeon).", "DD-RSH-CAM relaxation of the host's own cell in our DFT code (40 atoms): 847 s on 8 vCPUs (Intel Xeon).", "HSE06 single point of a reference in our DFT code, 2 runs (2 atoms): 5 to 10 s each on 8 vCPUs (AMD EPYC).", "r²SCAN single point, with a search for lower states, in our DFT code, 3 runs (80 atoms): 45 to 122 s each on 8 vCPUs (AMD EPYC).", "r²SCAN single point of a reference in our DFT code, 2 runs (2 atoms): 5 to 12 s each on 8 vCPUs (AMD EPYC)."]}